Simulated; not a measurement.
{"formula": "TlAs4O6I", "space_group": "P6/mmm", "property": "effective masses", "method": {"name": "r²SCAN+rVV10 without spin–orbit coupling or phonons, as the bare bands' conductivity masses, averaged over each edge's carriers at 300 K", "program": "The DFT code and BoltzTraP2 26.3.1", "known_error": "In our tests against HSE06 with spin–orbit coupling, r²SCAN's mean masses were 8% off for the electrons of 12 semiconductors and 13% off for the holes of nine, which were mostly too light."}, "notes": ["A carrier's mass is the harmonic mean over directions.", "The distance to the next band is the least at one k-point, among the states within 0.1 eV of the edge.", "Spin–orbit coupling on its heavy atoms can change the masses markedly.", "The remaining notes are on the crystal's structure and ground state.", "The gap in r²SCAN+rVV10 is typically 20 to 30% too narrow, by our tests.", "With spin–orbit coupling a gap in r²SCAN+rVV10 is usually too narrow, so it needn't be nearer the real one than the gap without."], "values": {"electron_mass_mₑ": 0.61, "electron_masses_by_direction_mₑ": {"in the ab plane": 0.44, "along c": 2.3}, "electron_density_of_states_mass_mₑ": 0.75, "effective_density_of_conduction_states_at_300_K_per_cm3": 1.6e+19, "conduction_bottom_at": "A", "distance_to_the_next_conduction_band_eV": 0.0, "hole_mass_mₑ": 0.91, "hole_masses_by_direction_mₑ": {"in the ab plane": 0.68, "along c": 2.9}, "hole_density_of_states_mass_mₑ": 2.2, "effective_density_of_valence_states_at_300_K_per_cm3": 7.9e+19, "valence_top_at": "L", "distance_to_the_next_valence_band_eV": 1.08}, "structure": {"cell": {"a": 5.292, "c": 9.117}, "sites": [["Tl", "1a", 0, 0, 0], ["As", "4h", "1/3", "2/3", 0.2873], ["O", "6i", 0.5, 0, 0.1808], ["I", "1b", 0, 0, 0.5]], "relaxed_in": "r²SCAN+rVV10", "starting_structure": "a calculated one, made by putting other elements into a structure from the Materials Project or the Crystallography Open Database and relaxing it with the learned potential PET-OMat"}, "ground_state": {"method": "r²SCAN+rVV10", "program": "dft", "energy_above_hull_meV_per_atom": 0, "magnetic_order": "none"}, "run_times": {"this_property": ["r²SCAN+rVV10 single point with band energies (12 atoms, 75 k-points, bands at 30 k-points): 14 s on 4 vCPUs (Intel Xeon).", "r²SCAN+rVV10 single point with band energies, 4 runs (12 atoms, 75 k-points): from 6 s (bands at 161 k-points) to 22 s (bands at 320 k-points) on 16 vCPUs (Intel Xeon), summing to 55 s.", "BoltzTraP2, band interpolation and Boltzmann transport (12 atoms, 4 bands, 309 irreducible k-points): 3 s on 4 vCPUs (AMD EPYC).", "Together these used 16 vCPU-minutes."]}}